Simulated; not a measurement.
{"formula": "ScZr3Fe8", "space_group": "R3m", "property": "Bader charges", "method": {"name": "r²SCAN, with Bader's analysis of the density", "program": "our DFT code", "known_error": "In our tests on over 100 crystals, our DFT code's and VASP's mean charges of an element differed by 0.01 e in the median, and by about 0.3 e at most, in perchlorates, where our DFT code's match a calculation with all the electrons."}, "notes": ["A Bader charge is not an oxidation state: in a salt it's usually smaller, and in an alloy it also counts how the atoms share the space.", "Our own script averages the atoms' charges, and gives any maximum of the density on a bond between two like atoms of a non-metal or metalloid to those atoms.", "Electrons between the atoms, as in an electride, count as an atom's unless the density has a maximum there.", "The remaining notes are on the crystal's structure and ground state.", "r²SCAN can give a metal moments that are too large, or that the real one lacks, and can choose the wrong order."], "structure": {"cell": {"a": 5.01, "c": 24.54}, "sites": [["Sc", "3a", 0, 0, 0], ["Zr", "3a", 0, 0, 0.1242], ["Zr", "3a", 0, 0, 0.5002], ["Zr", "3a", 0, 0, 0.626], ["Fe", "3a", 0, 0, 0.3128], ["Fe", "3a", 0, 0, 0.8126], ["Fe", "9b", 0.1664, 0.8336, 0.3959], ["Fe", "9b", 0.1666, 0.8334, 0.896]], "relaxed_in": "r²SCAN", "starting_structure": "a calculated one from the Alexandria database"}, "values": {"mean_charges_e": {"Sc": 1.44, "Zr": 1.31, "Fe": -0.67}, "mean_basin_volumes_Å3": {"Sc": 10.9, "Zr": 14.7, "Fe": 15.3}}, "ground_state": {"method": "r²SCAN", "program": "our DFT code", "energy_above_hull_meV_per_atom": 0, "magnetic_order": "ferrimagnetic"}, "run_times": {"this_property": ["Our DFT code, r²SCAN single point with Bader charges (12 atoms, 500 k-points, spin-polarised): 58 s on 16 vCPUs (AMD EPYC)."]}}